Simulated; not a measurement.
{"material": "amorphous Y₀.₈Si₀.₂O₁.₆ on monolayer WSe₂", "family": "amorphous insulators on monolayer channels", "design": {"channel": "WSe2", "host": "Y", "guest": "Si", "share": 0.2, "nitrogen": 0}, "what": "one periodic stack of amorphous Y₀.₈Si₀.₂O₁.₆ and monolayer WSe₂, with two interfaces", "formula": "W12Y36H8O76Se24Si9", "method": "A stack is periodic, with one perfect trigonal prismatic sheet of 12 formula units between the two faces of a film of the insulator. The film was melted and quenched alone by the learned potential PET-MAD, with every mass set to 25 u, and four hydrogens on each face, which extra anions balance (two H₂O in an oxide). Restraints kept it within 21 Å, the anions apart, and each hydrogen on an anion near its face. That potential, with D3's dispersion, laid the sheet on the film and set the stack's height. Then r²SCAN+rVV10 relaxed its atoms for up to about eight steps at Γ, and r²SCAN at one other k-point lined up the sheet and the film's middle by the potentials at their atoms. The insulator's edges are medians over 6 cells of the glass alone, which PET-MAD quenched and r²SCAN relaxed. They are from PBE0 with 1/ε∞ of exact exchange, in one snapshot of PET-MAD's zero-point and 300 K vibrations. The sheet is cut from the 2H crystal, as r²SCAN+rVV10 relaxes that. Its edges are the free sheet's in HSE06, each moved as spin–orbit coupling moves r²SCAN's. The code is our DFT code, but for the crystal, the spin–orbit shifts and the glass's ε∞, which are VASP's.", "check_against_measurements": {"summary": "This method failed its check, against 20 barriers for holes by photoemission on MoS₂ and WS₂ of one or more layers. A change of insulator was 1.31 eV off (root mean square), where 0.5 was allowed and predicting no change gives 1.28. The values were 1.0 eV off, and the worst, one each of TiO₂ and ZnO, 2.5 eV. Three changes of channel on silica were 0.95 eV off, against 0.57. Six conduction edges by internal photoemission were from 0.4 eV too low to 1.4 eV too high. These figures are from before hydrogen was tethered to the anions in the melt. The channel's gap, which the barrier for electrons subtracts, is unchecked, as are the density, the permittivity and the bonds.", "properties": {}}, "caveats": ["The barriers rest on the dipoles of the film's faces, which the potential and the assumed amount of hydrogen set, and the standard errors leave that out. The potential feels no long-range field, and nothing keeps a film unpolarised. So a stack's barriers are for the film's middle, between faces whose own can differ by 2 eV. An insulator that is grown on a sheet may meet it quite differently, and its screening of the sheet's gap isn't included.", "A stack has a gap if r²SCAN gives it over 0.3 eV at its one k-point. The others are averaged in, and the mean is unsound if they are the majority.", "By our own rule, a cell is partly crystallised if its cations' strongest Bragg peak is over half a perfect crystal's. Glassy ones have 0.15 to 0.4 of it, and some lie between.", "The hybrid's gaps of these glasses can miss those of real films by about 2 eV either way. Silica's is 9.9 eV against a measured 8.9 (Afanas'ev and Stesmans, 2000).", "The quick quench leaves defects in some films, such as molecules of water, or silicon with under four anions."], "this_stack": {"electron_barrier_ev": 2.662, "hole_barrier_ev": 1.848, "r2scan_gap_at_one_k_point_ev": 2.269}, "mean_of_all_stacks": {"electron_barrier_ev": 2.664, "hole_barrier_ev": 1.844, "percent_with_a_gap": 100.0}, "partly_crystallised": false, "strongest_bragg_peak_of_the_cations": 0.304, "closest_pair_across_without_hydrogen": {"atoms": "Se–O", "angstrom": 2.92}, "hydrogens_on_no_anion": 0, "oxygens_with_two_or_more_hydrogens": 0, "silicons_with_under_four_anions": 0, "quench_ps": 14.7, "structure_from_learned_potential": {"lattice_angstrom": [[11.424, 0.0, 0.0], [-5.712, 9.894, 0.0], [0.0, 0.0, 24.359]], "sites_fractional": [["W", 0.1618, 0.6593, 0.0784], ["Se", 0.8287, 0.326, 0.0102], ["Se", 0.8284, 0.327, 0.1469], ["W", 0.328, 0.9935, 0.0785], ["Se", 0.9963, 0.66, 0.0101], ["Se", 0.9945, 0.6596, 0.1462], ["W", 0.1588, 0.1567, 0.0783], ["Se", 0.8292, 0.8282, 0.011], ["Se", 0.8286, 0.826, 0.1471], ["W", 0.3298, 0.4944, 0.0783], ["Se", 0.9931, 0.1588, 0.0107], ["Se", 0.9946, 0.1595, 0.1474], ["W", 0.4945, 0.8261, 0.0789], ["Se", 0.1625, 0.4924, 0.01], ["Se", 0.1626, 0.4917, 0.146], ["W", 0.4961, 0.326, 0.0783], ["Se", 0.1621, 0.9929, 0.0096], ["Se", 0.1607, 0.9926, 0.1467], ["W", 0.6619, 0.6607, 0.0786], ["Se", 0.3278, 0.3252, 0.0117], ["Se", 0.3269, 0.3243, 0.1452], ["W", 0.8284, 0.9934, 0.0793], ["Se", 0.4953, 0.6606, 0.0102], ["Se", 0.4958, 0.6604, 0.1469], ["W", 0.6617, 0.1609, 0.0788], ["Se", 0.3284, 0.8262, 0.0104], ["Se", 0.3275, 0.8265, 0.1469], ["W", 0.8292, 0.493, 0.0781], ["Se", 0.4952, 0.1595, 0.0101], ["Se", 0.4946, 0.1604, 0.1467], ["W", 0.9956, 0.8269, 0.0783], ["Se", 0.662, 0.4938, 0.0101], ["Se", 0.6622, 0.4934, 0.1465], ["W", 0.9942, 0.3254, 0.0786], ["Se", 0.6613, 0.9933, 0.0113], ["Se", 0.6613, 0.9934, 0.1469], ["O", 0.001, 0.6422, 0.6199], ["O", 0.9133, 0.9573, 0.795], ["O", 0.741, 0.503, 0.5289], ["O", 0.705, 0.0021, 0.3719], ["O", 0.5637, 0.445, 0.4215], ["O", 0.5309, 0.775, 0.4546], ["O", 0.0845, 0.4707, 0.623], ["Si", 0.0424, 0.3662, 0.7701], ["Si", 0.4742, 0.8963, 0.7953], ["O", 0.6461, 0.9903, 0.7951], ["Y", 0.732, 0.3285, 0.4905], ["O", 0.5222, 0.2676, 0.3295], ["O", 0.5078, 0.1987, 0.7755], ["O", 0.3658, 0.4845, 0.4931], ["Y", 0.526, 0.767, 0.3623], ["O", 0.1974, 0.444, 0.7456], ["Y", 0.6708, 0.7864, 0.8033], ["Y", 0.2062, 0.2503, 0.7271], ["O", 0.2332, 0.2301, 0.4739], ["O", 0.3592, 0.4655, 0.8954], ["O", 0.1064, 0.4121, 0.3409], ["Y", 0.7601, 0.886, 0.543], ["O", 0.0898, 0.3783, 0.4969], ["O", 0.0767, 0.5961, 0.5288], ["Y", 0.9309, 0.6953, 0.534], ["O", 0.4532, 0.4758, 0.2572], ["O", 0.2722, 0.2658, 0.3624], ["O", 0.4182, 0.9128, 0.3736], ["O", 0.1394, 0.9182, 0.5434], ["Y", 0.2167, 0.8229, 0.4232], ["Y", 0.5941, 0.5565, 0.494], ["Y", 0.5168, 0.8078, 0.6513], ["O", 0.6828, 0.8104, 0.7115], ["Y", 0.0247, 0.2688, 0.5834], ["Si", 0.8385, 0.0448, 0.4098], ["Y", 0.559, 0.989, 0.4535], ["O", 0.2487, 0.2833, 0.8175], ["O", 0.5053, 0.0229, 0.2629], ["O", 0.9865, 0.0596, 0.5484], ["Y", 0.6817, 0.1384, 0.6034], ["O", 0.7076, 0.7231, 0.8863], ["Y", 0.0797, 0.0068, 0.4764], ["Y", 0.3479, 0.9614, 0.5661], ["O", 0.3962, 0.2851, 0.7046], ["O", 0.1523, 0.1918, 0.9107], ["O", 0.4362, 0.8948, 0.7315], ["Y", 0.4721, 0.3327, 0.6214], ["Y", 0.873, 0.4231, 0.6633], ["O", 0.1763, 0.042, 0.7682], ["Y", 0.4384, 0.0866, 0.6972], ["O", 0.0172, 0.7804, 0.4522], ["O", 0.7826, 0.7486, 0.4832], ["Y", 0.6283, 0.1568, 0.3319], ["O", 0.0151, 0.1686, 0.2945], ["O", 0.7202, 0.9678, 0.6207], ["O", 0.2383, 0.0104, 0.2793], ["Y", 0.1286, 0.0787, 0.3347], ["Y", 0.5919, 0.5007, 0.8797], ["O", 0.0036, 0.7839, 0.7941], ["O", 0.6069, 0.1893, 0.4204], ["O", 0.5412, 0.726, 0.571], ["O", 0.8531, 0.2886, 0.3151], ["O", 0.8438, 0.2996, 0.5552], ["O", 0.7281, 0.4689, 0.8326], ["Y", 0.3724, 0.6807, 0.5137], ["O", 0.3069, 0.0814, 0.6288], ["Si", 0.9753, 0.2598, 0.3308], ["O", 0.7913, 0.0413, 0.8813], ["Y", 0.8473, 0.7358, 0.3954], ["O", 0.7818, 0.0299, 0.4722], ["Si", 0.3173, 0.3364, 0.5223], ["O", 0.9289, 0.4578, 0.4404], ["Y", 0.995, 0.1496, 0.85], ["O", 0.2772, 0.727, 0.5968], ["O", 0.9838, 0.2046, 0.7606], ["Y", 0.2298, 0.3988, 0.4141], ["O", 0.484, 0.9749, 0.6318], ["Si", 0.291, 0.3043, 0.8828], ["O", 0.8668, 0.8001, 0.5943], ["O", 0.4049, 0.7304, 0.2856], ["Y", 0.3515, 0.1036, 0.8296], ["O", 0.8067, 0.5584, 0.3444], ["O", 0.5598, 0.1142, 0.5283], ["Y", 0.2891, 0.5204, 0.2823], ["Y", 0.9297, 0.5729, 0.7997], ["O", 0.1975, 0.5969, 0.439], ["Y", 0.2973, 0.8403, 0.2911], ["O", 0.8584, 0.2233, 0.6602], ["Y", 0.4216, 0.2242, 0.4096], ["O", 0.4176, 0.2745, 0.8886], ["O", 0.8136, 0.5477, 0.7199], ["O", 0.46, 0.3366, 0.5293], ["O", 0.9327, 0.9712, 0.3993], ["Si", 0.0189, 0.9157, 0.7654], ["Si", 0.0636, 0.4966, 0.4759], ["Y", 0.2899, 0.5437, 0.8262], ["O", 0.4591, 0.7511, 0.8138], ["O", 0.9525, 0.426, 0.7466], ["Y", 0.5959, 0.4191, 0.7482], ["O", 0.9732, 0.8954, 0.7003], ["O", 0.1186, 0.744, 0.3463], ["O", 0.2556, 0.3203, 0.5827], ["O", 0.2244, 0.0237, 0.4101], ["Y", 0.8545, 0.0466, 0.6984], ["O", 0.1249, 0.5954, 0.264], ["O", 0.155, 0.6381, 0.8304], ["O", 0.953, 0.2026, 0.3954], ["O", 0.3903, 0.5442, 0.3605], ["Y", 0.0779, 0.993, 0.6164], ["Y", 0.976, 0.5286, 0.3429], ["Si", 0.1176, 0.6124, 0.5966], ["O", 0.3587, 0.8622, 0.4919], ["O", 0.0573, 0.1515, 0.6592], ["O", 0.5522, 0.5591, 0.7996], ["Y", 0.7823, 0.6987, 0.6713], ["O", 0.6778, 0.7123, 0.35], ["O", 0.3953, 0.9422, 0.8366], ["O", 0.0559, 0.3727, 0.8371], ["Y", 0.5805, 0.4905, 0.3325], ["O", 0.6229, 0.269, 0.6554], ["O", 0.5924, 0.5201, 0.6611], ["H", 0.4444, 0.4126, 0.2292], ["H", 0.5471, 0.9927, 0.2364], ["H", 0.0839, 0.5797, 0.2282], ["H", 0.3225, 0.0875, 0.2674], ["H", 0.6937, 0.0271, 0.8311], ["H", 0.2062, 0.7359, 0.832], ["H", 0.7621, 0.7847, 0.9148], ["H", 0.7481, 0.0344, 0.916]]}, "structure_after_r2scan": {"lattice_angstrom": [[11.424, 0.0, 0.0], [-5.712, 9.894, 0.0], [0.0, 0.0, 24.359]], "sites_fractional": [["W", 0.1391, 0.6345, 0.0819], ["Se", 0.8058, 0.3007, 0.013], ["Se", 0.8054, 0.3015, 0.1505], ["W", 0.3057, 0.9697, 0.0816], ["Se", 0.9736, 0.6349, 0.0129], ["Se", 0.9715, 0.6343, 0.15], ["W", 0.1372, 0.1336, 0.0816], ["Se", 0.8067, 0.8028, 0.0142], ["Se", 0.8065, 0.8016, 0.1506], ["W", 0.3077, 0.4695, 0.0819], ["Se", 0.9713, 0.134, 0.0132], ["Se", 0.972, 0.1344, 0.151], ["W", 0.4724, 0.8015, 0.0818], ["Se", 0.1398, 0.4676, 0.0132], ["Se", 0.1395, 0.4661, 0.1499], ["W", 0.4732, 0.3012, 0.0818], ["Se", 0.1391, 0.9689, 0.0125], ["Se", 0.1384, 0.968, 0.1504], ["W", 0.6385, 0.6355, 0.082], ["Se", 0.3063, 0.3017, 0.0147], ["Se", 0.3045, 0.2995, 0.1497], ["W", 0.8062, 0.969, 0.0823], ["Se", 0.4726, 0.6358, 0.0129], ["Se", 0.4732, 0.6368, 0.1507], ["W", 0.6383, 0.1352, 0.082], ["Se", 0.3054, 0.8017, 0.0134], ["Se", 0.3058, 0.8031, 0.1502], ["W", 0.8064, 0.4681, 0.0813], ["Se", 0.4725, 0.1351, 0.0128], ["Se", 0.4722, 0.1356, 0.1507], ["W", 0.9736, 0.8017, 0.0816], ["Se", 0.639, 0.4691, 0.013], ["Se", 0.6401, 0.4686, 0.1501], ["W", 0.9718, 0.2999, 0.0818], ["Se", 0.639, 0.9685, 0.0135], ["Se", 0.6393, 0.9684, 0.1502], ["O", 0.0064, 0.6512, 0.6182], ["O", 0.9219, 0.9634, 0.7934], ["O", 0.7473, 0.5115, 0.5249], ["O", 0.7137, 0.0116, 0.3702], ["O", 0.5662, 0.4496, 0.4185], ["O", 0.5398, 0.7834, 0.454], ["O", 0.0915, 0.4803, 0.6214], ["Si", 0.0464, 0.37, 0.771], ["Si", 0.4783, 0.9033, 0.7935], ["O", 0.6504, 0.999, 0.7923], ["Y", 0.7373, 0.3344, 0.4895], ["O", 0.527, 0.272, 0.3253], ["O", 0.5094, 0.2072, 0.7746], ["O", 0.3734, 0.4934, 0.4918], ["Y", 0.5373, 0.7765, 0.3618], ["O", 0.203, 0.4454, 0.7483], ["Y", 0.676, 0.7934, 0.8017], ["Y", 0.21, 0.2526, 0.7272], ["O", 0.2411, 0.2384, 0.4719], ["O", 0.3594, 0.4673, 0.8932], ["O", 0.1173, 0.4195, 0.3383], ["Y", 0.7656, 0.8941, 0.5413], ["O", 0.0979, 0.388, 0.4959], ["O", 0.0824, 0.605, 0.5268], ["Y", 0.9356, 0.7034, 0.5323], ["O", 0.4527, 0.4697, 0.2561], ["O", 0.279, 0.2733, 0.36], ["O", 0.423, 0.9153, 0.3735], ["O", 0.147, 0.9281, 0.5417], ["Y", 0.2225, 0.8308, 0.4229], ["Y", 0.6011, 0.5648, 0.4902], ["Y", 0.5271, 0.8192, 0.6501], ["O", 0.6896, 0.8177, 0.7103], ["Y", 0.0309, 0.2767, 0.5824], ["Si", 0.8473, 0.0548, 0.4084], ["Y", 0.5659, 0.997, 0.452], ["O", 0.2472, 0.2684, 0.819], ["O", 0.5231, 0.0261, 0.2627], ["O", 0.993, 0.068, 0.5468], ["Y", 0.6884, 0.1487, 0.6034], ["O", 0.7045, 0.7236, 0.8858], ["Y", 0.0859, 0.0154, 0.4751], ["Y", 0.3552, 0.9695, 0.5651], ["O", 0.4008, 0.2946, 0.7031], ["O", 0.1496, 0.2007, 0.9137], ["O", 0.44, 0.8999, 0.7297], ["Y", 0.4771, 0.3394, 0.62], ["Y", 0.8821, 0.4318, 0.6627], ["O", 0.1851, 0.0436, 0.7631], ["Y", 0.4401, 0.0923, 0.6965], ["O", 0.024, 0.789, 0.4514], ["O", 0.7903, 0.7574, 0.4808], ["Y", 0.6418, 0.1692, 0.3299], ["O", 0.0205, 0.1721, 0.2932], ["O", 0.7292, 0.9787, 0.6194], ["O", 0.2663, 0.0329, 0.2806], ["Y", 0.1381, 0.0853, 0.3328], ["Y", 0.5911, 0.5032, 0.8765], ["O", 0.0084, 0.7886, 0.7917], ["O", 0.6123, 0.1967, 0.4179], ["O", 0.5471, 0.7381, 0.5699], ["O", 0.8649, 0.2995, 0.3131], ["O", 0.8506, 0.3111, 0.5553], ["O", 0.7304, 0.4741, 0.8308], ["Y", 0.3789, 0.6889, 0.5126], ["O", 0.3131, 0.0904, 0.6275], ["Si", 0.9853, 0.2679, 0.3288], ["O", 0.7904, 0.0319, 0.8799], ["Y", 0.8602, 0.7451, 0.3927], ["O", 0.7899, 0.0403, 0.4705], ["Si", 0.3247, 0.3444, 0.5206], ["O", 0.9341, 0.464, 0.4391], ["Y", 0.9965, 0.1519, 0.8503], ["O", 0.2821, 0.7369, 0.5946], ["O", 0.9861, 0.2088, 0.7608], ["Y", 0.2368, 0.4064, 0.4129], ["O", 0.4913, 0.9848, 0.6309], ["Si", 0.29, 0.3047, 0.8841], ["O", 0.8716, 0.8087, 0.5923], ["O", 0.4215, 0.7444, 0.2838], ["Y", 0.3537, 0.1114, 0.8285], ["O", 0.815, 0.5631, 0.3435], ["O", 0.5681, 0.1222, 0.5271], ["Y", 0.3022, 0.5331, 0.282], ["Y", 0.9333, 0.5784, 0.7989], ["O", 0.201, 0.6041, 0.436], ["Y", 0.309, 0.8526, 0.2924], ["O", 0.8651, 0.232, 0.6599], ["Y", 0.4279, 0.2302, 0.4068], ["O", 0.4176, 0.2765, 0.8913], ["O", 0.8206, 0.5547, 0.7186], ["O", 0.468, 0.3461, 0.5277], ["O", 0.9399, 0.9799, 0.3979], ["Si", 0.0259, 0.9211, 0.7628], ["Si", 0.0694, 0.5046, 0.4745], ["Y", 0.2926, 0.5547, 0.827], ["O", 0.4647, 0.759, 0.8128], ["O", 0.9608, 0.4337, 0.7465], ["Y", 0.6021, 0.4254, 0.7454], ["O", 0.9777, 0.9026, 0.698], ["O", 0.1206, 0.7581, 0.3451], ["O", 0.2601, 0.3254, 0.5805], ["O", 0.2315, 0.0317, 0.4088], ["Y", 0.861, 0.0537, 0.6973], ["O", 0.1427, 0.6112, 0.265], ["O", 0.1585, 0.6466, 0.8306], ["O", 0.9623, 0.2129, 0.3939], ["O", 0.3981, 0.5554, 0.3602], ["Y", 0.0844, 0.0023, 0.6144], ["Y", 0.9881, 0.5389, 0.343], ["Si", 0.123, 0.6216, 0.5946], ["O", 0.3666, 0.8707, 0.4906], ["O", 0.0636, 0.16, 0.6582], ["O", 0.5571, 0.5656, 0.7968], ["Y", 0.7898, 0.7057, 0.6695], ["O", 0.6869, 0.7184, 0.3482], ["O", 0.3993, 0.9498, 0.8345], ["O", 0.0599, 0.3762, 0.8379], ["Y", 0.5913, 0.4986, 0.3309], ["O", 0.6266, 0.2761, 0.6556], ["O", 0.6004, 0.5272, 0.659], ["H", 0.4224, 0.3786, 0.244], ["H", 0.5564, 0.9679, 0.2503], ["H", 0.0989, 0.5967, 0.2299], ["H", 0.3552, 0.1142, 0.2788], ["H", 0.6972, 0.0332, 0.8282], ["H", 0.2086, 0.7446, 0.8312], ["H", 0.7573, 0.7933, 0.9119], ["H", 0.7438, 0.029, 0.9131]]}, "definitions": "The barrier for holes is the channel's valence edge less the insulator's, and that for electrons is the insulator's conduction edge less the channel's. By our own rule, the glass's valence edge passes over one filled level for every 20 anions, which in oxides usually puts it 0.2 to 0.7 eV under the highest, and with nitrogen can put it further. Its conduction edge passes over up to as many empty levels that are spread over fewer than ten atoms.", "run_times": ["r²SCAN and HSE06 on the channel in our DFT code, 2 runs (3 to 12 atoms): 24 to 45 s each on 16 vCPUs (AMD EPYC, Intel Xeon).", "melt, quench and vibrations of the glass with PET-MAD, 6 runs (104 atoms): 2,905 to 3,006 s each on 4 vCPUs (AMD EPYC).", "r²SCAN relaxation of the glass in our DFT code, 6 runs (104 atoms): 149 to 583 s each on 16 vCPUs (AMD EPYC, Intel Xeon).", "levels of the glass in our DFT code, once with HSE06 and twice with dielectric-dependent PBE0, 6 runs (104 atoms): 224 to 432 s each on 16 vCPUs (AMD EPYC, Intel Xeon).", "melt and quench of the film with PET-MAD, 16 runs (129 atoms): 1,687 to 2,812 s each on 4 vCPUs (AMD EPYC).", "relaxation of the sheet on the film with PET-MAD and D3, 16 runs (165 atoms): 199 to 352 s each on 4 vCPUs (Intel Xeon).", "r²SCAN+rVV10 relaxation of the stack in our DFT code, 16 runs (165 atoms): 76 to 188 s each on 16 vCPUs (AMD EPYC)."]}